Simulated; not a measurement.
{"formula": "Zn2CoWO6", "space_group": "R3", "property": "band gap", "method": {"name": "HSE06, without phonons or spin–orbit coupling, but for the values that name the coupling", "program": "dft", "known_error": "In our tests on 44 magnetic insulators of 3d metals, HSE06 missed the measured gap, mostly an edge of absorption, by 0.7 eV on average, and was usually too wide."}, "notes": ["Whether the gap is direct is judged in the zone of the magnetic cell, which is twice as large as the crystal's primitive cell and folds its bands.", "Excitations within a partly filled d shell can absorb light far below this gap.", "That is with the moments along c, and is only an estimate, since a magnet's band edges may be other states in the two methods.", "The remaining notes are on the crystal's structure and ground state.", "r²SCAN+U can choose the wrong magnetic order, or give one to a crystal that really has none."], "structure": {"cell": {"a": 5.184, "c": 13.844}, "sites": [["Zn", "3a", 0, 0, 0], ["Zn", "3a", 0, 0, 0.4615], ["Co", "3a", 0, 0, 0.7104], ["W", "3a", 0, 0, 0.2123], ["O", "9b", 0.0147, 0.6451, 0.9469], ["O", "9b", 0.0493, 0.3677, 0.783]], "relaxed_in": "r²SCAN+U (U = 2.3 eV on Co and 3 eV on W)", "starting_structure": "a calculated one from the Alexandria database"}, "values": {"band_gap_eV": 3.33, "gap_type": "indirect, but nearly direct", "least_direct_gap_eV": 3.36, "band_gap_with_spin_orbit_eV": 3.27, "sizes_of_the_largest_moments_within_atomic_spheres_μB": {"Co": 2.61}}, "ground_state": {"method": "r²SCAN+U", "program": "dft", "energy_above_hull_meV_per_atom": 57, "band_gap_eV": 2.62, "band_gap_with_spin_orbit_eV": 2.56, "magnetic_order": "antiferromagnetic"}, "notes_on_the_results": {"notes": ["The gap with spin–orbit coupling is HSE06's, less the 0.06 eV that the coupling takes from the gap in r²SCAN+U on this structure."]}, "run_times": {"this_property": ["HSE06 single point (20 atoms, 32 k-points, spin-polarised): 23 s on 16 vCPUs (AMD EPYC)."]}}